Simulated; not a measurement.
{"formula": "Li2InAsS4", "space_group": "Imma", "property": "effective masses", "method": {"name": "r²SCAN without spin–orbit coupling or phonons, as the bare bands' conductivity masses, averaged over each edge's carriers at 300 K", "program": "The DFT code and BoltzTraP2 26.3.1", "known_error": "In our tests against HSE06 with spin–orbit coupling, r²SCAN's mean masses were 8% off for the electrons of 12 semiconductors and 13% off for the holes of nine, which were mostly too light."}, "notes": ["A carrier's mass is the harmonic mean over directions.", "The distance to the next band is the least at one k-point, among the states within 0.1 eV of the edge.", "Coordinates of k are in the reciprocal axes of the conventional cell.", "The remaining notes are on the crystal's structure and ground state.", "The gap in r²SCAN is typically 20 to 30% too narrow, by our tests."], "values": {"electron_mass_mₑ": 0.55, "electron_masses_by_direction_mₑ": {"along c": 0.46, "along b": 0.56, "along a": 0.67}, "electron_density_of_states_mass_mₑ": 0.54, "effective_density_of_conduction_states_at_300_K_per_cm3": 1e+19, "conduction_bottom_at": "Γ", "distance_to_the_next_conduction_band_eV": 0.41, "hole_mass_mₑ": 0.67, "hole_masses_by_direction_mₑ": {"along a": 0.47, "along c": 0.82, "along b": 0.88}, "hole_density_of_states_mass_mₑ": 2.3, "effective_density_of_valence_states_at_300_K_per_cm3": 9e+19, "valence_top_at": "zone-boundary point k = (0, 0, 1)", "distance_to_the_next_valence_band_eV": 0.09}, "structure": {"cell": {"a": 7.42, "b": 7.487, "c": 10.528}, "sites": [["Li", "4a", 0, 0, 0], ["Li", "4c", 0.25, 0.25, 0.25], ["In", "4b", 0, 0, 0.5], ["As", "4d", 0.25, 0.25, 0.75], ["S", "8h", 0, 0.0076, 0.7505], ["S", "8i", 0.2472, 0.25, 0.5036]], "relaxed_in": "r²SCAN", "starting_structure": "a calculated one from the Alexandria database"}, "ground_state": {"method": "r²SCAN", "program": "dft", "energy_above_hull_meV_per_atom": 77, "magnetic_order": "none"}, "run_times": {"this_property": ["r²SCAN single point with band energies (16 atoms, 3×3×3 k-mesh, bands at 38 k-points): 8 s on 4 vCPUs (AMD EPYC).", "r²SCAN single point with band energies, 5 runs (16 atoms, 3×3×3 k-mesh): from 9 s (bands at 263 k-points) to 16 s (bands at 320 k-points) on 16 vCPUs (Intel Xeon), summing to 65 s.", "BoltzTraP2, band interpolation and Boltzmann transport (16 atoms, 4 bands, 763 irreducible k-points): 15 s on 4 vCPUs (AMD EPYC).", "Together these used 19 vCPU-minutes."]}}